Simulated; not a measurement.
{"series": "Guests put into the same voids of amorphous W₄N, in which only the guest changes", "guest": "Be", "host": "amorphous W₄N", "what": "One extra Be atom, put in turn into each cell's roomiest void and the roomiest that lies 4.5 Å or more from that, and the lowest way that was found out of the place in which it comes to rest. That can be the site of a host atom, which it has pushed away. These are single hops, often uphill or with neighbours moving too, and not a path across the film.", "method": "Plane-wave PAW DFT in our DFT code, in neutral cells at the host's own lattice, with a Gaussian smearing of 0.1 eV and no vibrational terms. r²SCAN relaxed the atoms to about 0.025 eV/Å, and ran climbing-image elastic bands to 0.06, at the one k-point (¼, ¼, ¼) and without the program's default test that a top has only one unstable direction. Its energies are single points with a search for lower electronic states, on a shifted 2×2×2 mesh, with a smooth cutoff centred on 510 eV, and are extrapolated to no smearing. PBEsol and RPBE have the same structures, scaled to the host's volume in that functional, with no relaxation or search of their own, so a very low barrier can come out negative. They start from r²SCAN's state, or for a foreign guest from V to Ni afresh, with a moment on it.", "search": "The learned potential PET-MAD-S 1.6 let the guest fall, up to six times, to any lower state that it found within 2 Å or behind a barrier under 0.3 eV. It then pulled it in up to 16 directions until it rested in a well 2 Å or more away, and relaxed up to six of those paths. r²SCAN ran up to four of the lowest. From r²SCAN's start, another learned potential then made bands to up to 32 points around the guest, and r²SCAN ran up to three of the lowest. Where r²SCAN met a lower start, both searches proposed again from there, for up to six rounds in all. r²SCAN's lowest band from the last start that moves the guest 1.8 Å or more is given, with any that ends in a well preferred. In 1 of the voids a like guest's result pointed to a much lower path or site, so its path, or its whole structure with this guest in its place, was tried too, with more rounds from any lower start. ", "definitions": "The solution energy is the cell's with the guest, less the host's and that of an atom of the guest's element. Where the host relaxed to a lower state once the guest was taken out, that state is the reference (host_settled_by_eV). The barrier is the path's top over its start, and the top over the element is the sum of those two. Any settling of the glass along the path counts in its top and end. An element's reference is its crystal, relaxed in each functional: hexagonal close-packed Be. A rate is (kT/h) exp(−barrier/kT), with that prefactor assumed, for a guest that is already at the start. It ignores the hop back, and so is no rate of diffusion. Neighbours lie within 0.45 Å of the sum of the two covalent radii. Charges and volumes are Bader's, and are null where the program warned of unstable basins at or beside the guest, and for Be, whose charges proved erratic. Moments are Hirshfeld's, and in a host that is otherwise no magnet a small one on the cell alone may be an artefact. atoms_near lists those within 3.6 Å of the guest, by their x, y and z from it in Å. band is at the one k-point, and gives each image's distance of the guest from its start in Å, and its energy in eV. Of the other bands, an unfinished one was usually stopped as too high, so its top is no saddle, and one to no well ends under 0.05 eV below its top. band's_warnings are the program's own codes. estimated_change_at_a_relaxed_volume_eV comes from the pressures and the bulk modulus, and isn't included in any value.", "lab_check": "This missed its check. It rests on three loose measurements of Cu's activation energy, with a mark of 25% on average. The last probably includes the energy of solution, and our mean top over the element is 58% under it. We found no value that we could use for amorphous Ta–N, Ta–Si–N, Ti–Si–N, W–N or a carbide. In 32 scored cases in metallic glasses the same barrier was on average 53% off, and too low in all. So these single hops' barriers and rates shouldn't be taken for those of long-range diffusion. No solution energy was checked.", "known_errors": "Sites differ, so in nitrides and carbides a case's mean solution energy has a standard error of about 0.24 eV (34% of its typical size), and its mean barrier one of 0.23 eV (18%). In other hosts those are 0.16 eV (26%) and 0.18 eV (16%). A missed path leaves a barrier too high, and a missed site leaves a solution energy too high and usually its barrier too low. A settling of the glass that no run exposed counts as binding, and leaves a solution energy too low. The later rounds of the search lowered the first round's top by over 0.1 eV in 161 of 791 voids. In 5% of hops the motion across the top is chiefly the host's, so the barrier of the guest's own step may differ. In 15 cases, a search twice as hard from another seed moved 90 solution energies by a mean of 0.24 eV (31% of their mean size): 22 down and 14 up by over 0.1 eV, and at worst by 2.0. It moved 88 barriers by a mean of 0.29 eV (22% of their mean size): 22 down and 24 up by over 0.1 eV, and at worst by 2.5. It moved those 15 cases' mean barriers by a mean of 0.16 eV (12% of their mean size). Going from the one k-point to the mesh moved 1309 barriers of voids and vacancies by a mean of 0.05 eV (5% of their mean size), and a 3×3×3 mesh then moved 16 voids' barriers by a mean of 0.02 eV (1% of their mean size). VASP's r²SCAN, on the same structures, differed from 23 barriers by a mean of 0.005 eV (0.5% of their mean size). The test of a top's order left 13 voids' barriers unchanged, 12 of them in metallic glasses. Three more, in trial cells of nitrides, gave no comparison, as the repeat found a lower start. No larger cell was tried.", "the_host": {"cells": "3 periodic cells with no surface, chosen from four or five for a low energy and no strong Bragg peak, though so small a cell can be partly ordered or demixed. Learned potentials quenched them from the melt (NEP89, under 1 GPa, at about 200 and 600 K/ps; PET-MAD-S 1.6 at about 1000 K/ps), with springs to keep hot anions from pairing. The learned PET-MAD-S 1.6 annealed each briefly and kept whichever of 550 or more local disturbances, swaps of unlike atoms among them, lowered it, and r²SCAN relaxed it to about zero stress. Such a glass can still settle further, and a deposited film can be more porous, less pure or crystalline.", "atoms_in_a_cell": {"N": 20, "W": 80}, "in_r²SCAN_without_spin": {"density_g_cm3": 17.42, "one_cell's_rough_bulk_modulus_GPa": 300, "states_at_the_Fermi_level_per_eV_and_atom": 0.53, "mean_Bader_charges_e": {"N": -1.56, "W": 0.39}}}, "over_the_voids": {"solution_energy_eV": {"count": 6, "mean": {"PBEsol": -0.53, "RPBE": -0.38}, "r²SCAN's_range": [-1.81, 0.41], "r²SCAN's_standard_error": 0.36, "methods'_agreement_beyond_0.05_eV": {"on_each_member's_sign": {"agree": 6, "disagree": 0}, "on_each_pair's_order": {"agree": 15, "disagree": 0}}}, "barrier_eV": {"count": 6, "mean": {"r²SCAN": 1.29, "RPBE": 1.15}, "r²SCAN's_range": [0.64, 2.47], "r²SCAN's_standard_error": 0.26, "methods'_agreement_beyond_0.05_eV": {"on_each_member's_sign": {"agree": 6, "disagree": 0}, "on_each_pair's_order": {"agree": 15, "disagree": 0}}}, "top_over_the_element_eV": {"count": 6, "mean": {"r²SCAN": 0.84, "PBEsol": 0.69, "RPBE": 0.77}, "r²SCAN's_range": [-0.9, 1.85], "r²SCAN's_standard_error": 0.4, "methods'_agreement_beyond_0.05_eV": {"on_each_member's_sign": {"agree": 6, "disagree": 0}, "on_each_pair's_order": {"agree": 12, "disagree": 1, "too_close_to_tell": 2}}}}, "voids": [{"cell": 1, "solution_energy_eV": {"PBEsol": -0.11, "RPBE": -0.11}, "barrier_eV": {"PBEsol": 1.15, "RPBE": 1.15}, "top_over_the_element_eV": {"PBEsol": 1.05, "RPBE": 1.04}, "end_over_start_eV": {"PBEsol": 0.49, "RPBE": 0.51}, "log10_of_the_hop's_rate_per_s": {"100 °C": {"r²SCAN": -4.8, "PBEsol": -2.7, "RPBE": -2.6, "spread": 2.2}, "400 °C": {"r²SCAN": 3.3, "PBEsol": 4.5, "RPBE": 4.5, "spread": 1.2}}, "in_r²SCAN": {"start's_distance_from_the_void_Å": 0.8, "at_the_start": {"neighbours": {"N": {"count": 1, "shortest_Å": 1.63, "mean_Å": 1.63}, "W": {"count": 8, "shortest_Å": 2.35, "mean_Å": 2.55}}, "charge_e": null, "moment_μB": 0.0}, "host_atoms_displaced_over_1_Å_at_the_start": {}, "rise_in_the_cell's_pressure_on_insertion_GPa": 1.45, "estimated_change_at_a_relaxed_volume_eV": {"solution_energy": -0.04, "barrier": 0.0}, "at_the_top": {"neighbours": {"N": {"count": 1, "shortest_Å": 1.65, "mean_Å": 1.65}, "W": {"count": 7, "shortest_Å": 2.27, "mean_Å": 2.52}}, "charge_e": null, "moment_μB": 0.0, "atoms_near": "N -0.27 1.48 0.68; W 1.86 -1.15 -0.62; W -1.99 0.99 -0.61; W 1.93 1.00 0.89; W -0.26 -1.06 -2.20; W -2.08 -1.47 0.13; N -0.77 -1.34 2.05; W -1.08 0.78 2.48; W 1.32 -1.34 2.22; W 1.61 1.32 -2.24; W 0.05 3.03 -0.68; N -1.45 -2.56 -1.46; W -0.04 -3.39 -0.23"}, "moving_most_across_the_top": "the guest", "at_the_end": {"neighbours": {"N": {"count": 1, "shortest_Å": 1.7, "mean_Å": 1.7}, "W": {"count": 8, "shortest_Å": 2.33, "mean_Å": 2.5}}, "charge_e": null, "moment_μB": 0.0}, "jump_Å": 2.39, "neighbours_left_behind": 6, "other_atoms_that_moved_over_1_Å": ["N 1.3", "W 1.3"], "band": [[0.0, 0.0], [0.3, 0.44], [0.9, 0.92], [1.5], [2.4, 0.81], [2.4, 0.81], [2.4, 0.47]], "other_bands'_tops_eV": ["1.17", "1.17", "2.95 (unfinished)"], "moved_with_spin": false, "rise_in_the_cell's_pressure_from_start_to_top_GPa": -0.04}}, {"cell": 1, "solution_energy_eV": {"r²SCAN": 0.29, "PBEsol": 0.21, "RPBE": 0.29}, "barrier_eV": {"r²SCAN": 0.96, "PBEsol": 0.95, "RPBE": 0.85}, "top_over_the_element_eV": {"r²SCAN": 1.25, "PBEsol": 1.15, "RPBE": 1.14}, "end_over_start_eV": {"r²SCAN": 0.88, "PBEsol": 0.89, "RPBE": 0.79}, "log10_of_the_hop's_rate_per_s": {"100 °C": {"r²SCAN": -0.1, "PBEsol": 0.1, "RPBE": 1.4, "spread": 1.5}, "400 °C": {"r²SCAN": 5.9, "PBEsol": 6.1, "RPBE": 6.8, "spread": 0.9}}, "in_r²SCAN": {"start's_distance_from_the_void_Å": 1.2, "at_the_start": {"neighbours": {"N": {"count": 2, "shortest_Å": 1.68, "mean_Å": 1.7}, "W": {"count": 7, "shortest_Å": 2.34, "mean_Å": 2.52}}, "charge_e": null, "moment_μB": 0.0, "atoms_near": "N 1.18 0.73 0.94; N -1.41 0.92 -0.32; W 1.51 -1.39 1.12; W -0.87 0.27 -2.20; W -1.66 -1.70 0.22; W 0.16 2.47 0.20; W 2.15 0.82 -0.95; W 1.28 -1.70 -1.46; W -2.13 1.34 1.54; W 0.57 1.07 2.84; N 0.42 -0.75 -3.27; W -0.49 -2.10 2.78"}, "host_atoms_displaced_over_1_Å_at_the_start": {}, "rise_in_the_cell's_pressure_on_insertion_GPa": 1.28, "estimated_change_at_a_relaxed_volume_eV": {"solution_energy": -0.03, "barrier": -0.01}, "at_the_top": {"neighbours": {"W": {"count": 6, "shortest_Å": 2.25, "mean_Å": 2.36}}, "charge_e": null, "moment_μB": 0.0, "atoms_near": "N 0.60 -0.08 2.13; W 0.16 -2.01 0.99; W 1.39 1.49 1.05; N 1.84 1.06 -0.89; W -1.51 1.73 -0.35; W -0.90 -1.29 -1.78; W 2.11 -1.01 -0.74; W -2.38 -0.71 0.28; N -0.78 1.19 -2.16; N -2.23 1.14 1.55; W -1.26 -0.39 2.82; W 0.78 2.71 -1.69; W 2.55 -0.70 2.24"}, "moving_most_across_the_top": "the guest", "at_the_end": {"neighbours": {"N": {"count": 1, "shortest_Å": 1.78, "mean_Å": 1.78}, "W": {"count": 7, "shortest_Å": 2.18, "mean_Å": 2.44}}, "charge_e": null, "moment_μB": 0.0}, "jump_Å": 2.35, "neighbours_left_behind": 6, "other_atoms_that_moved_over_1_Å": [], "band": [[0.0, 0.0], [0.4, 0.12], [0.9, 0.3], [1.2, 0.39], [1.6, 0.7], [2.0, 0.94], [2.4, 0.82]], "other_bands'_tops_eV": ["0.94", "1.01", "1.01", "1.01"], "moved_with_spin": false, "rise_in_the_cell's_pressure_from_start_to_top_GPa": 0.13}}, {"cell": 2, "solution_energy_eV": {"r²SCAN": 0.41, "PBEsol": 0.36, "RPBE": 0.44}, "barrier_eV": {"r²SCAN": 1.43, "PBEsol": 1.36, "RPBE": 1.29}, "top_over_the_element_eV": {"r²SCAN": 1.85, "PBEsol": 1.72, "RPBE": 1.73}, "end_over_start_eV": {"r²SCAN": -0.67, "PBEsol": -0.58, "RPBE": -0.62}, "log10_of_the_hop's_rate_per_s": {"100 °C": {"r²SCAN": -6.5, "PBEsol": -5.5, "RPBE": -4.5, "spread": 2.0}, "400 °C": {"r²SCAN": 2.4, "PBEsol": 3.0, "RPBE": 3.5, "spread": 1.1}}, "in_r²SCAN": {"start's_distance_from_the_void_Å": 0.3, "at_the_start": {"neighbours": {"N": {"count": 2, "shortest_Å": 1.66, "mean_Å": 1.8}, "W": {"count": 8, "shortest_Å": 2.3, "mean_Å": 2.48}}, "charge_e": null, "moment_μB": 0.0, "atoms_near": "N -1.29 0.84 0.62; N 1.06 1.24 1.04; W 2.18 -0.45 0.59; W -2.10 -1.01 0.25; W -1.57 1.02 -1.48; W 0.21 -1.35 -2.01; W 1.42 1.71 -1.00; W -0.35 0.06 2.42; W 0.25 -2.52 0.51; W -0.48 2.73 0.82"}, "host_atoms_displaced_over_1_Å_at_the_start": {}, "rise_in_the_cell's_pressure_on_insertion_GPa": 1.12, "estimated_change_at_a_relaxed_volume_eV": {"solution_energy": -0.02, "barrier": -0.01}, "at_the_top": {"neighbours": {"N": {"count": 1, "shortest_Å": 1.93, "mean_Å": 1.93}, "W": {"count": 7, "shortest_Å": 2.23, "mean_Å": 2.43}}, "charge_e": null, "moment_μB": 0.0, "atoms_near": "N -0.03 1.06 1.61; W -0.25 2.22 -0.06; W -1.38 -0.45 1.72; W 1.96 -0.49 -1.00; W -0.42 -2.29 -0.14; W -2.36 0.31 -0.82; W 1.57 -1.53 1.56; W -0.12 0.71 -2.63; W -1.79 -1.54 -2.57; N 0.15 2.91 -2.00"}, "moving_most_across_the_top": "the guest", "at_the_end": {"neighbours": {"W": {"count": 8, "shortest_Å": 2.23, "mean_Å": 2.39}}, "charge_e": null, "moment_μB": 0.0}, "jump_Å": 3.19, "neighbours_left_behind": 7, "other_atoms_that_moved_over_1_Å": [], "band": [[0.0, 0.0], [0.1, 0.25], [0.3, 0.3], [0.6, 0.38], [1.3, 1.06], [2.1, 1.42], [2.8, 0.68], [3.1, 0.22], [3.2, -0.08], [3.2, -0.45], [3.2, -0.69]], "other_bands'_tops_eV": ["1.43", "1.47", "1.62", "1.72 (unfinished)", "1.90 (unfinished)"], "moved_with_spin": false, "rise_in_the_cell's_pressure_from_start_to_top_GPa": 0.32}}, {"cell": 2, "solution_energy_eV": {"r²SCAN": -0.25, "PBEsol": -0.37, "RPBE": -0.29}, "barrier_eV": {"r²SCAN": 0.64, "PBEsol": 0.66, "RPBE": 0.62}, "top_over_the_element_eV": {"r²SCAN": 0.39, "PBEsol": 0.28, "RPBE": 0.34}, "end_over_start_eV": {"r²SCAN": -0.94, "PBEsol": -0.81, "RPBE": -0.85}, "log10_of_the_hop's_rate_per_s": {"100 °C": {"r²SCAN": 4.2, "PBEsol": 4.0, "RPBE": 4.5, "spread": 0.5}, "400 °C": {"r²SCAN": 8.4, "PBEsol": 8.2, "RPBE": 8.5, "spread": 0.3}}, "host_settled_by_eV": {"r²SCAN": 0.21}, "in_r²SCAN": {"start's_distance_from_the_void_Å": 0.9, "at_the_start": {"neighbours": {"N": {"count": 2, "shortest_Å": 1.68, "mean_Å": 1.7}, "W": {"count": 7, "shortest_Å": 2.44, "mean_Å": 2.57}}, "charge_e": null, "moment_μB": 0.0, "atoms_near": "N 1.45 0.72 -0.46; N -1.21 1.20 -0.24; W 1.87 0.31 1.53; W -0.38 -2.38 -0.61; W -2.11 0.29 1.41; W 0.36 -1.75 1.84; W 0.23 2.00 -1.60; W -1.84 -0.26 -1.91; W 2.30 -1.44 -0.41; N -0.10 -1.40 -2.46; N -2.33 -1.91 -0.65; W -0.88 3.02 0.92; W 2.66 0.67 -2.18; W 2.62 2.45 0.04"}, "host_atoms_displaced_over_1_Å_at_the_start": {"W": 1}, "rise_in_the_cell's_pressure_on_insertion_GPa": 1.43, "estimated_change_at_a_relaxed_volume_eV": {"solution_energy": -0.08, "barrier": 0.0}, "at_the_top": {"neighbours": {"N": {"count": 2, "shortest_Å": 1.69, "mean_Å": 1.89}, "W": {"count": 6, "shortest_Å": 2.26, "mean_Å": 2.56}}, "charge_e": null, "moment_μB": 0.0, "atoms_near": "N -1.12 0.45 -1.18; N 1.56 0.01 -1.39; W 2.12 -0.52 0.56; W -2.26 -0.74 0.13; W -0.86 2.32 -0.04; W 0.47 -2.53 0.88; W 0.75 1.56 2.11; W 0.31 1.23 -2.51; W 2.72 1.72 -0.93; W -1.99 1.49 2.34; N 2.70 0.79 1.97; W -0.29 -3.08 -1.55; W -1.45 -1.69 2.69; N -2.19 -2.35 -1.40; W 2.41 -2.19 -1.41"}, "moving_most_across_the_top": "the guest", "at_the_end": {"neighbours": {"W": {"count": 8, "shortest_Å": 2.32, "mean_Å": 2.5}}, "charge_e": null, "moment_μB": 0.0}, "jump_Å": 2.63, "neighbours_left_behind": 6, "other_atoms_that_moved_over_1_Å": [], "band": [[0.0, 0.0], [0.1, 0.14], [0.7, 0.4], [1.2, 0.57], [1.8, 0.17], [2.3, -0.61], [2.6, -0.99]], "other_bands'_tops_eV": ["0.57", "1.28 (unfinished)", "1.92 (unfinished)"], "moved_with_spin": false, "rise_in_the_cell's_pressure_from_start_to_top_GPa": 0.0}}, {"cell": 3, "doubts": ["Some of these results are doubtful; see the notes after them."], "solution_energy_eV": {"r²SCAN": -1.81, "PBEsol": -1.73, "RPBE": -1.44}, "barrier_eV": {"r²SCAN": 0.91, "PBEsol": 0.83, "RPBE": 0.68}, "top_over_the_element_eV": {"r²SCAN": -0.9, "PBEsol": -0.9, "RPBE": -0.76}, "end_over_start_eV": {"r²SCAN": 0.69, "PBEsol": 0.66, "RPBE": 0.46}, "log10_of_the_hop's_rate_per_s": {"100 °C": {"r²SCAN": 0.6, "PBEsol": 1.7, "RPBE": 3.7, "spread": 3.1}, "400 °C": {"r²SCAN": 6.4, "PBEsol": 6.9, "RPBE": 8.0, "spread": 1.6}}, "host_settled_by_eV": {"r²SCAN": 0.69}, "in_r²SCAN": {"start's_distance_from_the_void_Å": 1.3, "at_the_start": {"neighbours": {"N": {"count": 4, "shortest_Å": 1.63, "mean_Å": 1.75}, "W": {"count": 4, "shortest_Å": 2.65, "mean_Å": 2.78}}, "charge_e": null, "moment_μB": 0.0, "atoms_near": "N -0.02 -1.50 0.65; N -1.34 0.41 -0.97; N 0.19 1.56 0.76; N 1.60 -0.07 -1.03; W 0.02 1.05 -2.43; W 1.86 1.89 -0.44; W -1.57 2.30 -0.09; W -0.94 1.39 2.48; N 0.31 -0.06 3.03; W -1.06 -1.63 2.37; N -0.70 -2.24 -2.06; W 1.60 -1.90 -1.91; W -3.15 -0.49 0.08; W -0.99 -3.03 -0.27; W 3.17 -0.39 0.43; W 1.52 -2.67 1.14"}, "host_atoms_displaced_over_1_Å_at_the_start": {"N": 2, "W": 3}, "rise_in_the_cell's_pressure_on_insertion_GPa": 0.2, "estimated_change_at_a_relaxed_volume_eV": {"solution_energy": 0.01, "barrier": 0.01}, "at_the_top": {"neighbours": {"N": {"count": 2, "shortest_Å": 1.66, "mean_Å": 1.7}, "W": {"count": 5, "shortest_Å": 2.5, "mean_Å": 2.63}}, "charge_e": null, "moment_μB": 0.0, "atoms_near": "N -0.88 1.24 -0.67; N -0.76 -0.42 1.50; N -1.09 -1.95 -0.77; W 2.12 -0.78 -1.07; W 0.80 1.49 -1.93; W -2.05 1.11 1.12; W 0.74 -1.67 1.88; N 0.61 -0.44 -2.63; W 0.29 1.18 2.65; W -0.13 3.04 0.15; W 0.43 -3.03 -0.32; W 2.37 1.91 0.48; W -2.21 -1.98 0.87; W 2.75 -0.13 2.02; N -2.47 0.05 -2.54; W -2.62 1.84 -1.58"}, "moving_most_across_the_top": "the guest", "at_the_end": {"neighbours": {"N": {"count": 2, "shortest_Å": 1.72, "mean_Å": 1.76}, "W": {"count": 8, "shortest_Å": 2.51, "mean_Å": 2.63}}, "charge_e": null, "moment_μB": 0.0}, "jump_Å": 2.37, "neighbours_left_behind": 5, "other_atoms_that_moved_over_1_Å": [], "band": [[0.0, 0.0], [0.5, 0.38], [1.1, 0.52], [1.3, 0.51], [1.4, 0.48], [1.8, 0.99], [2.4, 0.74]], "other_bands'_tops_eV": ["0.99", "0.99", "0.99", "1.67 (unfinished)", "1.30 (unfinished)"], "moved_with_spin": false, "rise_in_the_cell's_pressure_from_start_to_top_GPa": 0.68}, "notes_on_the_results": {"doubts": ["The host settled by 0.7 eV around this guest, so its cell is no longer quite the one that other guests met."]}}, {"cell": 3, "solution_energy_eV": {"r²SCAN": -1.24, "PBEsol": -1.53}, "barrier_eV": {"r²SCAN": 2.47, "PBEsol": 2.39, "RPBE": 2.29}, "top_over_the_element_eV": {"r²SCAN": 1.23, "PBEsol": 0.86, "RPBE": 1.12}, "end_over_start_eV": {"r²SCAN": 2.08, "PBEsol": 1.93, "RPBE": 1.91}, "log10_of_the_hop's_rate_per_s": {"100 °C": {"r²SCAN": -20.5, "PBEsol": -19.4, "RPBE": -18.1, "spread": 2.4}, "400 °C": {"r²SCAN": -5.3, "PBEsol": -4.8, "RPBE": -4.0, "spread": 1.3}}, "in_r²SCAN": {"start's_distance_from_the_void_Å": 0.6, "at_the_start": {"neighbours": {"N": {"count": 1, "shortest_Å": 1.78, "mean_Å": 1.78}, "W": {"count": 9, "shortest_Å": 2.5, "mean_Å": 2.66}}, "charge_e": null, "moment_μB": 0.0}, "host_atoms_displaced_over_1_Å_at_the_start": {"N": 1}, "rise_in_the_cell's_pressure_on_insertion_GPa": 0.56, "estimated_change_at_a_relaxed_volume_eV": {"solution_energy": 0.0, "barrier": 0.0}, "at_the_top": {"neighbours": {"N": {"count": 1, "shortest_Å": 1.75, "mean_Å": 1.75}, "W": {"count": 7, "shortest_Å": 2.35, "mean_Å": 2.48}}, "charge_e": null, "moment_μB": 0.0, "atoms_near": "N -0.42 -1.45 0.88; W 0.16 -0.81 -2.20; W 1.51 -1.83 0.27; W -0.01 0.09 2.40; W -2.39 -0.02 -0.44; W 1.93 1.06 1.04; W -0.85 2.29 0.00; W 1.08 2.09 -1.75; N 0.58 -2.68 -1.35; W 2.60 -0.07 -1.98; W -2.78 1.18 1.90"}, "moving_most_across_the_top": "the guest", "at_the_end": {"neighbours": {"W": {"count": 8, "shortest_Å": 2.29, "mean_Å": 2.49}}, "charge_e": null, "moment_μB": 0.0}, "jump_Å": 3.15, "neighbours_left_behind": 7, "other_atoms_that_moved_over_1_Å": ["W 1.4", "N 1.1", "W 1.0"], "band": [[0.0, 0.0], [0.2, 0.21], [0.6, 1.21], [1.2, 2.26], [2.2, 2.31], [2.7, 2.53], [3.1, 2.24]], "other_bands'_tops_eV": ["2.84", "2.88 (unfinished)", "3.17 (unfinished)", "3.26 (unfinished)", "2.82 (unfinished)"], "moved_with_spin": false, "rise_in_the_cell's_pressure_from_start_to_top_GPa": -0.2}}], "run_times": ["a search for paths on the learned potential PET-MAD-S 1.6 (101 atoms): 2,669 s on 16 vCPUs (Intel Xeon).", "r²SCAN relaxations and elastic bands in our DFT code, for a guest in a void, 18 runs (101 atoms): 25 to 117 s each on one H100.", "searches for saddles and their ends with a learned potential, and not DFT, 9 runs (101 atoms): 58 to 149 s each on one shared H100.", "searches for lower electronic states, and single points in r²SCAN, PBEsol and RPBE, in our DFT code, 8 runs (100 to 101 atoms): 30 to 87 s each on one H100.", "a search for paths on the learned potential PET-MAD-S 1.6, 2 runs (101 atoms): 1,409 to 2,445 s each on 4 vCPUs (AMD EPYC 9755, Intel Xeon).", "r²SCAN relaxation of an element's crystal in our DFT code (2 atoms): 7 s on 8 vCPUs (AMD EPYC).", "PBEsol relaxation of an element's crystal in our DFT code (2 atoms): 6 s on 8 vCPUs (AMD EPYC).", "RPBE relaxation of an element's crystal in our DFT code (2 atoms): 6 s on 8 vCPUs (AMD EPYC).", "searches for lower electronic states, and single points in r²SCAN, PBEsol and RPBE, in our DFT code, 3 runs (100 atoms): 28 to 32 s each on one H200."]}